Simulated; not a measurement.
{"step": "CH2C* + O* → CHC* + OH*", "face": "Ru(0001)", "about": "Part of a network of reactions for the thermal atomic layer deposition of Ru on itself. The slab was cut from the crystal at rev-vdW-DF2's lattice (a = 2.711, c = 4.276 Å), and is 6.4 Å thick, with its lowest 50% of atoms held. In rev-vdW-DF2's tests of this slab with Cl, CO and an adatom, a finer k-mesh than the energies' moved an energy of adsorption by up to 0.01 eV (0.5%), a wider cell (where the site was the same) by 0.01 eV (0.6%), and more held layers by 0.07 eV (3.3%), where the percentages are of those energies' mean size.", "method": "Plane-wave PAW DFT in our DFT code. rev-vdW-DF2 made the structures and vibrations, from starts that learned potentials proposed, and r²SCAN+rVV10, optB88-vdW and RPBE are single points on those structures. optB88-vdW is close kin to rev-vdW-DF2, so their agreement shows little, and RPBE has no dispersion, so it binds large fragments too weakly. A star marks what is adsorbed. Each fragment is alone in its cell on a clean face, where a film that grows is crowded and rough. Energies are electronic, with no zero-point energy unless they say so. The slab is Ru64, with its lowest 32 atoms held, in a cell of 1.02 nm² by 22.5 Å, with a dipole correction. Its k-mesh is 2×2 shifted for structures and 3×3 shifted for energies, which are extrapolated from a Gaussian smearing of 0.2 eV. Each energy had a search for lower electronic states. rev-vdW-DF2's also tested for a magnet, and the other methods have spin only where it found one. Wavenumbers are with the slab held still, so by the reduced mass the stretch of a bond to one of its atoms is too low, by up to about half where that atom is much the lighter. Reactants and products are each at their lowest found, and apart, from runs that aren't among those timed here. Atoms count as bonded within 1.22 times the sum of their covalent radii plus 0.1 Å, and hollows of different stacking aren't told apart.", "search": "The learned potential PET-MAD began 18 scans and 40 guesses with the bonds half made, and refined the lowest, which it also tried at 24 other places. Another learned potential climbed from 32 copies of the lowest tops. DFT tried 4 of the lowest paths, and a lower one may exist. Moves between sites and conformers are taken to be faster than the step. One calculator jumped between all these structures, which is the likely cause of any warning on its trajectory's energy.", "known_errors": ["Against 15 barriers of small molecules on Ru, Rh, Ir and NiAl, derived from measurements (three are those of functionals that match molecular beams, one of them RPBE), the mean absolute error was 0.41 eV (46% of the mean size) in rev-vdW-DF2, 0.50 (55%) in r²SCAN+rVV10, 0.35 (39%) in optB88-vdW and 0.16 (18%) in RPBE. On average rev-vdW-DF2 put the 7 from the gas 0.56 eV (77%) too low, the 5 splittings on the surface 0.29 eV (31%) too low and the 3 recombinations 0.28 eV (22%) too high. In rev-vdW-DF2, 29 differences between them of over 0.2 eV (0.87 on average) were 58% off, and 86% had the right sign. So rev-vdW-DF2 missed our pass mark (0.2 eV and 25%, with differences under 50% off and 85% right in sign). RPBE met it. Trends between faces are barely tested. No measured case had a halogen, a precursor or a large ligand, or was on Mo or a silicide.", "A random 162 steps were searched again on PET-MAD alone, about three times as hard and from another seed. In rev-vdW-DF2 its top was over 0.1 eV lower (about 14% of a typical barrier) in 24, and that much higher in 11. Only 10 of the lower ones were converged saddles that lead to the products, and those were at most 0.5 eV lower.", "As a test of the program alone, VASP made r²SCAN+rVV10 single points on the same structures for 1099 steps of smaller fragments without spin. Its barriers differed from our DFT code's by a mean 0.004 eV (0.6% of their mean size), and by at most 0.03."], "outcome": "The top is a saddle that was converged on DFT's forces, with a negative curvature along its mode. DFT relaxations from its two sides gave the structures before and after it. Those could stop at 0.05 eV/Å, so either may be a shelf and no true minimum.", "top_above_the_reactants_eV": {"rev-vdW-DF2": 1.84, "r²SCAN+rVV10": 1.95, "optB88-vdW": 1.89, "RPBE": 1.89, "range": "0.11 eV, 6% of their mean size (0.11 eV without RPBE)"}, "reaction_energy_eV": {"rev-vdW-DF2": 0.63, "r²SCAN+rVV10": 0.63, "optB88-vdW": 0.73, "RPBE": 0.72, "range": "0.10 eV, 15% of their mean size (0.10 eV without RPBE)", "signs": "agree"}, "rates": {"about": "By transition-state theory, at kT/h over the highest in free energy of the top and the two sides, with no tunnelling, diffusion or count of equivalent paths. Where two fragments meet, a constant is per site, and is to be multiplied by both coverages. The adsorbate's atoms vibrate harmonically on a rigid slab, with imaginary modes and those under 50 cm⁻¹ raised to that, which understates the entropy of what is loosely bound.", "°C": [200, 300, 400], "forward": {"rev-vdW-DF2_zero_point_change_to_the_top_eV": -0.17, "rev-vdW-DF2_prefactor_over_the_top_at_300_°C_per_s": "9.4e+12", "log10_rate_constant_per_s": {"rev-vdW-DF2": [-4.9, -1.7, 0.5], "r²SCAN+rVV10": [-6.1, -2.7, -0.3], "optB88-vdW": [-5.4, -2.2, 0.1], "RPBE": [-5.4, -2.2, 0.1], "range": [1.2, 1.0, 0.8], "range_without_RPBE": [1.2, 1.0, 0.8]}}, "backward": {"rev-vdW-DF2_zero_point_change_to_the_top_eV": -0.11, "rev-vdW-DF2_prefactor_over_the_top_at_300_°C_per_s": "3.7e+12", "log10_rate_constant_per_s": {"rev-vdW-DF2": [1.0, 3.0, 4.4], "r²SCAN+rVV10": [-0.3, 2.0, 3.5], "optB88-vdW": [1.4, 3.4, 4.7], "RPBE": [1.3, 3.2, 4.6], "range": [1.7, 1.4, 1.2], "range_without_RPBE": [1.7, 1.4, 1.2]}}}, "in_rev-vdW-DF2": {"apart": {"CH2C*": "C to 3 Ru; C to 1 Ru", "O*": "O to 3 Ru", "CHC*": "C to 3 Ru (×2)", "OH*": "O to 3 Ru"}, "along_the_path": {"before": {"eV_against_the_top_on_the_structures_mesh": -1.69, "parting_C2–H3_Å": 1.09, "forming_H3–O5_Å": 2.65, "bonded": "C to 3 Ru; C to 1 Ru; O to 3 Ru"}, "top": {"eV_against_the_top_on_the_structures_mesh": 0.0, "parting_C2–H3_Å": 1.54, "forming_H3–O5_Å": 1.14, "bonded": "C to 3 Ru; C to 1 Ru; O to 3 Ru"}, "after": {"eV_against_the_top_on_the_structures_mesh": -0.96, "parting_C2–H3_Å": 4.26, "forming_H3–O5_Å": 0.97, "bonded": "C to 3 Ru (×2); O to 3 Ru"}}, "at_the_top": {"bonds_to_the_slab_Å": {"C1–Ru(s)": [1.99, 2.05, 2.13], "C2–Ru(s)": [2.17], "O5–Ru(s)": [2.06, 2.12, 2.33]}, "own_bonds_Å": {"C1–C2": 1.36, "C2–H4": 1.09, "H3–O5": 1.14}, "bader_charge_e": -1.18, "bader_charges_e": {"C1": -0.47, "C2": -0.31, "H3": 0.45, "H4": 0.1, "O5": -0.95}, "work_function_eV": {"clean": 5.3, "with_it": 5.14}, "d_band_centre_of_the_bonded_atoms_when_clean_eV": -1.46, "largest_move_of_a_slab_atom_Å": 0.12, "wavenumbers_cm-1": "1214i 209 269 287 340 440 456 500 553 683 819 1017 1293 1404 3088", "structure_Å": "C1 0.00 0.00 1.31; C2 -0.28 1.06 2.12; H3 -1.78 0.75 2.15; H4 0.21 1.45 3.02; O5 -2.65 0.32 1.53; Ru(s) -1.49 -0.72 0.09; Ru(s) -0.07 1.73 0.07; Ru(s) 1.37 -0.73 0.07; Ru(s) -4.12 -0.67 0.03; Ru(s) -2.81 1.70 0.01"}}, "run_times": ["a search for a fragment's poses with the learned potential PET-MAD (68 atoms): 95 s on 16 vCPUs (AMD EPYC).", "a search for a step's saddles with the learned potential PET-MAD (69 atoms): 669 s on 16 vCPUs (AMD EPYC).", "rev-vdW-DF2 search for a saddle and its ends in our DFT code, with the learned potential PET-MAD choosing the steps, 2 runs (69 atoms): 346 to 636 s each on 16 vCPUs (AMD EPYC).", "rev-vdW-DF2 relaxation of a slab in our DFT code (64 atoms): 29 s on 16 vCPUs (AMD EPYC).", "rev-vdW-DF2 single point on a slab in our DFT code, with a search for lower electronic states, 3 runs (64 to 69 atoms): 16 to 310 s each on 16 vCPUs (AMD EPYC).", "r²SCAN+rVV10 single point on a slab in our DFT code, with a search for lower electronic states, 2 runs (64 to 69 atoms): 115 to 130 s each on 16 vCPUs (AMD EPYC).", "optB88-vdW single point on a slab in our DFT code, with a search for lower electronic states, 2 runs (64 to 69 atoms): 32 to 43 s each on 16 vCPUs (AMD EPYC).", "RPBE single point on a slab in our DFT code, with a search for lower electronic states, 2 runs (64 to 69 atoms): 24 to 39 s each on 16 vCPUs (AMD EPYC).", "searches for saddles and their ends with a learned potential, and not DFT (69 atoms): 14 s on one shared H100.", "rev-vdW-DF2 force constants of an adsorbate by finite differences in our DFT code (69 atoms): 320 s on 16 vCPUs (AMD EPYC)."]}